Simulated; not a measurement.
{"formula": "C4H3Br3N2", "space_group": "P-1", "property": "spin–orbit splittings at the band edges", "method": {"name": "r²SCAN with spin–orbit coupling", "program": "dft", "known_error": "In our tests on 11 semiconductors with no atom heavier than tellurium, r²SCAN's split-off energies were typically 5% under the measured ones (in Carrier and Wei, arXiv:cond-mat/0403409), while its gaps are usually too narrow, and its spin splittings have had only one test against measurement (Sakano et al., arXiv:1205.3005)."}, "notes": ["The bands, and so the gap, were made self-consistent with spin–orbit coupling, with no atom moved.", "The crystal has an inversion, which with time reversal keeps every level twofold, so no band's spins are split.", "Coordinates of k are in the reciprocal axes of the conventional cell.", "The remaining notes are on the crystal's structure and ground state.", "In a crystal of molecules, the gap in r²SCAN+rVV10 was typically 35 to 45% narrower than by G₀W₀ in our tests."], "structure": {"cell": {"a": 6.775, "b": 6.987, "c": 15.949, "alpha": 78.2, "beta": 83.35, "gamma": 89.29}, "sites": [["C", "2i", 0.0223, 0.2005, 0.1035], ["C", "2i", 0.0468, 0.2659, 0.9675], ["C", "2i", 0.1683, 0.7878, 0.9175], ["C", "2i", 0.1953, 0.685, 0.6139], ["C", "2i", 0.2379, 0.4098, 0.5326], ["C", "2i", 0.2711, 0.7049, 0.4537], ["C", "2i", 0.2955, 0.5667, 0.4036], ["C", "2i", 0.3124, 0.7181, 0.0608], ["H", "2i", 0.0924, 0.8055, 0.6012], ["H", "2i", 0.1282, 0.5732, 0.6669], ["H", "2i", 0.2994, 0.825, 0.1023], ["H", "2i", 0.3339, 0.7381, 0.6302], ["H", "2i", 0.4536, 0.74, 0.0198], ["H", "2i", 0.305, 0.5698, 0.0996], ["N", "2i", 0.1517, 0.7451, 0.0066], ["N", "2i", 0.1566, 0.234, 0.0316], ["N", "2i", 0.2326, 0.6012, 0.5377], ["N", "2i", 0.2749, 0.383, 0.4531], ["Br", "2i", 0.096, 0.1423, 0.2151], ["Br", "2i", 0.148, 0.3179, 0.8514], ["Br", "2i", 0.1955, 0.2108, 0.6304], ["Br", "2i", 0.2823, 0.9759, 0.4296], ["Br", "2i", 0.3472, 0.6084, 0.284], ["Br", "2i", 0.4094, 0.8205, 0.8485]], "relaxed_in": "r²SCAN+rVV10", "starting_structure": "a measured one from the Crystallography Open Database"}, "values": {"r²SCAN_gap_without_the_coupling_eV": 3.54, "r²SCAN_gap_with_the_coupling_eV": 3.53, "valence_top_at": "zone-boundary point k = (0, 0.5, 0)", "conduction_bottom_at": "zone-boundary point k = (0, 0.5, 0.5)", "valence_spin_splitting_meV": 0, "valence_spin_splitting_coefficient_α_eV_Å": 0, "conduction_spin_splitting_meV": 0, "conduction_spin_splitting_coefficient_α_eV_Å": 0}, "ground_state": {"method": "r²SCAN+rVV10", "program": "dft", "energy_above_hull_meV_per_atom": 306, "magnetic_order": "none"}, "notes_on_the_results": {"notes": ["Without the coupling, neither edge is a threefold level that lies clear of the other bands, so no split-off energy is given."]}, "run_times": {"this_property": ["r²SCAN single point, 2 runs (48 atoms): 19 s (16 k-points) and 30 s (60 k-points) on 16 vCPUs (Intel Xeon).", "r²SCAN single point with band energies, 2 runs (48 atoms, 16 k-points): 16 s (bands at 14 k-points) and 55 s (bands at 60 k-points) on 16 vCPUs (Intel Xeon).", "r²SCAN+SOC single point with band energies (48 atoms, 16 k-points, with a search for the band edges over many further k-points): 48 s on 16 vCPUs (Intel Xeon).", "Together these used 45 vCPU-minutes."]}}